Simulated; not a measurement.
{"material": "amorphous Ge₂₄Sn₁₄Te₆₂", "family": "selector and phase-change alloys", "design": {"base": "Te", "second": "Ge", "second_percent": 24, "third": "Sn", "third_percent": 14, "fourth": null, "fourth_percent": 0}, "nominal_atomic_percent": {"Ge": 24.0, "Sn": 14.0, "Te": 62.0}, "method": "One cell of this glass, which learned potentials quenched from the melt and DFT then relaxed. One cell's values scatter about the glass's. The melts were cooled under a load, which was chosen to bring six trial glasses near their measured densities. So fast a quench leaves more disorder than a real glass has, and the composition may really crystallise or unmix. VASP then calculated the cells in r²SCAN+rVV10 at one k-point, without spin. A cell counts as relaxed if no force is over 0.15 eV/Å. A learned potential proposes how the ions follow a strain or a field, and directions in which it slides are pinned. That can leave one cell's modulus a fifth too high. The moduli are Voigt's averages, an upper bound. Neighbours are counted within 0.4 Å of the sum of their covalent radii but not across four-membered rings, and their means are over the atoms. The mean bond length averages each kind of bond's median. The formation energy is from the elements' crystals and molecules, whose runs had their own cutoff and k-meshes, with no correction. The electrons' responses are plain r²SCAN's. The spectrum is of independent electrons on a finer mesh, with the empty bands raised by HSE06's shift. Tauc's line is fitted where α is 100,000 to 400,000 per cm. The index is at 1550 nm, from that spectrum alone. The index leaves out the defects' absorption, below the Tauc gap or under 0.25 eV in r²SCAN. A nearly gapless cell's index can be a fifth from the others'.", "check_against_measurements": {"summary": "Against measurements on chalcogenide films and glasses, this method's mean error, and its root-mean-square error in a change, were: density 3% low and 4% (32 cases, and 1 with no value); Young's modulus 14% low and 20% (32 cases); index 7% high and 11% (18 cases); dielectric constant κ 4% high and 24% (8 cases, and 2 with no value); Tauc gap 22% low and 29% (27 cases). Over amorphous materials of all sorts, they were 1% high and 2% for 50 bond lengths, and 1% high and 13% for 53 coordination numbers. Between like materials the Tauc gap did no better than predicting no change. There were too few cases to judge dielectric constant κ. No formation energy or thermal conductivity was compared.", "properties": {"density": {"bar": "met", "least_change_taken_as_resolved": "10%"}, "Young's modulus": {"bar": "missed, with an error in a change of 20%, against a bar of 13% and 44% for predicting no change", "least_change_taken_as_resolved": "22%"}, "refractive index": {"bar": "missed, with an error in a change of 11%, against a bar of 3.5% and 22% for predicting no change", "least_change_taken_as_resolved": "13%"}, "mean bond length": {"bar": "missed, with an error in a change of 2.7% among films, against a bar of 2% and 22% for predicting no change", "least_change_taken_as_resolved": "4%"}, "mean coordination number": {"bar": "missed, with an error in a change of 13% (15% among films), against a bar of 10% and 69% for predicting no change", "least_change_taken_as_resolved": "17%"}}, "failed": {"Tauc gap, between like materials": "an error in a change of 29%, against a bar of 9% and 24% for predicting no change"}}, "atoms_in_the_cell": {"Ge": 24, "Sn": 14, "Te": 62}, "density_g_per_cm3": 5.542, "youngs_modulus_gpa": 20.599, "mean_coordination": 2.76, "mean_bond_length_angstrom": 2.775, "formation_energy_ev_per_atom": -0.008, "refractive_index": 4.648, "bulk_modulus_gpa": 16.841, "shear_modulus_gpa": 7.946, "electronic_dielectric_constant": 16.78, "hse06_gap_between_levels_at_gamma_ev": 0.603, "failures": [], "structure_from_the_learned_potential": {"cubic_cell_side_angstrom": 14.859, "positions_angstrom": {"Ge": [[8.035, 7.136, 11.141], [14.39, 1.398, 12.114], [13.139, 10.42, 5.206], [5.436, 11.353, 6.545], [4.125, 2.583, 2.189], [8.686, 6.108, 7.907], [1.829, 9.65, 5.894], [13.441, 5.714, 10.445], [2.49, 10.491, 1.462], [1.072, 0.159, 8.986], [4.492, 3.575, 4.45], [10.161, 5.501, 4.671], [1.389, 2.146, 5.557], [6.536, 1.219, 11.286], [9.305, 8.663, 2.622], [2.769, 13.87, 13.025], [8.723, 7.029, 14.782], [14.393, 12.573, 12.109], [9.261, 0.136, 0.151], [11.445, 13.687, 3.404], [2.793, 7.5, 13.804], [11.383, 2.314, 4.908], [7.407, 14.794, 8.158], [1.139, 3.85, 1.239]], "Sn": [[1.615, 5.966, 6.084], [2.798, 6.278, 1.692], [3.549, 14.573, 7.442], [14.271, 13.974, 5.73], [0.988, 8.5, 9.691], [11.224, 8.593, 9.643], [6.224, 10.871, 14.49], [10.591, 2.971, 12.645], [5.62, 9.292, 3.894], [7.412, 10.046, 8.795], [12.571, 5.306, 2.056], [9.885, 3.303, 8.421], [13.881, 5.954, 13.448], [10.529, 13.55, 11.706]], "Te": [[14.48, 1.963, 7.468], [10.034, 0.888, 6.559], [0.987, 9.504, 14.03], [3.559, 11.807, 8.336], [0.283, 14.064, 14.126], [3.938, 12.606, 0.512], [7.671, 5.781, 5.431], [9.142, 14.687, 2.759], [10.896, 5.605, 14.512], [13.461, 14.311, 10.315], [6.72, 11.711, 2.673], [6.972, 2.809, 4.272], [4.122, 6.126, 4.49], [14.446, 7.624, 0.9], [6.425, 6.922, 9.096], [8.024, 2.456, 14.646], [5.545, 14.025, 10.086], [9.398, 12.457, 9.05], [13.71, 3.326, 0.034], [6.797, 2.728, 7.854], [10.161, 5.728, 10.753], [0.309, 3.904, 3.87], [4.566, 8.744, 1.154], [12.695, 3.109, 10.285], [14.572, 11.879, 3.372], [9.541, 8.587, 7.274], [2.003, 1.572, 11.011], [13.144, 0.888, 3.496], [10.231, 3.554, 2.853], [6.075, 13.939, 5.957], [12.058, 4.506, 6.263], [1.957, 11.597, 11.641], [2.208, 14.684, 4.711], [12.4, 12.011, 1.676], [0.6, 8.067, 4.288], [1.232, 5.485, 9.975], [5.772, 3.484, 10.309], [0.074, 11.082, 7.196], [9.503, 9.497, 0.143], [8.26, 13.084, 13.565], [11.434, 12.56, 5.776], [7.638, 6.652, 2.258], [3.509, 3.036, 6.819], [5.001, 4.568, 0.779], [3.911, 8.045, 11.471], [8.84, 9.597, 11.355], [11.653, 0.458, 14.142], [2.125, 1.448, 1.066], [5.028, 10.561, 11.575], [12.338, 11.145, 12.958], [11.411, 7.673, 3.827], [9.144, 1.247, 10.734], [13.009, 8.624, 11.972], [8.877, 10.727, 4.123], [1.911, 5.153, 12.678], [3.139, 8.188, 7.594], [5.735, 1.224, 13.746], [11.916, 11.301, 8.854], [5.838, 0.741, 2.64], [6.779, 6.36, 13.233], [13.432, 7.179, 8.12], [3.407, 11.211, 4.487]]}}, "structure_relaxed_by_dft": {"cubic_cell_side_angstrom": 15.023, "positions_angstrom": {"Ge": [[8.112, 7.477, 11.417], [14.605, 1.404, 12.245], [13.422, 10.847, 4.882], [5.251, 11.253, 6.747], [4.102, 2.604, 2.129], [8.546, 6.714, 8.209], [1.927, 9.645, 5.755], [13.368, 5.798, 10.569], [2.576, 10.404, 1.539], [1.202, 0.077, 9.206], [4.379, 3.518, 4.518], [10.512, 5.828, 4.897], [1.352, 2.228, 5.671], [6.634, 1.002, 11.465], [10.0, 9.392, 3.008], [2.86, 13.778, 13.22], [9.015, 7.542, 0.271], [14.612, 12.646, 12.299], [9.378, 0.062, 0.023], [11.563, 13.975, 3.362], [2.735, 7.436, 14.052], [11.593, 2.419, 4.914], [7.212, 14.425, 8.47], [1.112, 4.016, 1.193]], "Sn": [[1.716, 6.041, 5.957], [3.001, 6.358, 1.908], [3.605, 14.802, 7.479], [14.609, 14.218, 5.635], [0.942, 8.531, 9.754], [11.486, 8.894, 9.53], [6.322, 10.773, 14.513], [10.697, 2.86, 12.698], [5.863, 9.397, 3.879], [7.538, 10.527, 8.93], [12.323, 5.412, 1.97], [9.603, 3.018, 8.135], [13.802, 5.89, 13.649], [10.657, 13.546, 11.717]], "Te": [[14.586, 1.662, 7.525], [10.089, 0.82, 6.29], [0.918, 9.441, 14.285], [3.29, 12.072, 8.366], [0.382, 14.091, 14.338], [4.031, 12.492, 0.41], [8.192, 5.084, 6.224], [9.251, 14.922, 2.655], [10.645, 5.64, 14.571], [13.753, 14.441, 10.486], [6.791, 11.827, 2.605], [6.8, 2.463, 4.424], [4.367, 6.127, 4.595], [14.478, 7.553, 0.872], [6.336, 7.26, 9.472], [8.066, 2.374, 14.784], [5.349, 14.011, 10.341], [9.52, 12.829, 8.829], [13.65, 3.416, 0.279], [6.672, 2.136, 7.965], [9.96, 5.846, 10.341], [0.399, 3.982, 3.918], [4.734, 8.683, 1.245], [12.786, 3.126, 10.502], [14.778, 12.092, 2.955], [9.527, 8.933, 7.267], [2.028, 1.661, 11.128], [13.32, 0.968, 3.463], [10.148, 3.719, 3.119], [6.112, 13.784, 6.141], [12.397, 4.416, 6.379], [1.926, 11.544, 11.846], [2.374, 0.021, 4.709], [12.447, 12.384, 1.494], [0.839, 8.169, 3.961], [1.013, 5.564, 10.154], [5.89, 3.262, 10.389], [0.05, 11.026, 6.959], [10.005, 9.959, 0.442], [8.385, 13.117, 13.643], [11.733, 12.7, 5.754], [8.332, 7.279, 2.801], [3.309, 3.341, 6.991], [5.137, 4.616, 0.885], [3.751, 7.98, 11.624], [9.12, 9.889, 11.357], [11.777, 0.438, 14.123], [2.066, 1.548, 0.968], [5.017, 10.448, 11.708], [12.616, 11.083, 13.138], [12.3, 8.596, 4.099], [9.251, 1.088, 10.836], [13.028, 8.55, 12.046], [8.902, 11.366, 4.327], [1.666, 5.192, 12.914], [3.098, 8.278, 7.666], [5.82, 1.101, 13.913], [12.242, 11.508, 8.841], [5.704, 0.632, 2.64], [6.951, 7.042, 13.708], [13.435, 7.144, 8.148], [3.553, 11.253, 4.473]]}}, "run_times": ["melt and quench on a learned NEP in LAMMPS, and an anneal on PET-MAD-S 1.6, 6 runs (100 atoms): 845 to 1,338 s each on 4 vCPUs (AMD EPYC).", "r²SCAN+rVV10 relaxation in VASP, 6 runs (100 atoms): 548 to 2,118 s each on 16 vCPUs (AMD EPYC, Intel Xeon).", "r²SCAN response to a field in VASP (100 atoms): 2,632 s on 16 vCPUs (Intel Xeon).", "r²SCAN+rVV10 force constants in VASP (100 atoms): 430 s on 16 vCPUs (AMD EPYC).", "r²SCAN+rVV10 elastic constants in VASP, 6 runs (100 atoms): 701 to 1,207 s each on 16 vCPUs (AMD EPYC, Intel Xeon).", "HSE06 levels in VASP, 4 runs (100 atoms): 166 to 373 s each on 16 vCPUs (AMD EPYC).", "r²SCAN optical spectrum in VASP, 4 runs (100 atoms): 335 to 926 s each on 16 vCPUs (AMD EPYC, Intel Xeon).", "r²SCAN response to a field in VASP, with no result, 3 runs: 46 to 106 s each on 16 vCPUs (AMD EPYC)."]}